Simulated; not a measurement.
{"formula": "KBa2LaS4", "space_group": "P2/m", "property": "band gap", "method": {"name": "HSE06, without phonons or spin–orbit coupling, but for the values that name the coupling", "program": "dft", "known_error": "In our tests on 150 semiconductors to which it gave 1 to 4 eV, HSE06 missed the measured gap by 0.3 eV on average, and was up to about 1 eV too narrow in ionic ones."}, "values": {"band_gap_eV": 2.37, "gap_type": "direct", "valence_top_at": "Γ", "conduction_bottom_at": "Γ", "least_direct_gap_eV": 2.37, "band_gap_with_spin_orbit_eV": 2.35}, "structure": {"cell": {"a": 7.572, "b": 4.409, "c": 7.628, "beta": 108.71}, "sites": [["K", "1a", 0, 0, 0], ["Ba", "1e", 0.5, 0.5, 0], ["Ba", "1g", 0.5, 0, 0.5], ["La", "1f", 0, 0.5, 0.5], ["S", "2m", 0.2306, 0, 0.7302], ["S", "2n", 0.2405, 0.5, 0.2699]], "relaxed_in": "r²SCAN+rVV10", "starting_structure": "a calculated one from the Alexandria database"}, "ground_state": {"method": "r²SCAN+rVV10", "program": "dft", "energy_above_hull_meV_per_atom": 63, "band_gap_eV": 1.81, "magnetic_order": "none"}, "notes_on_the_results": {"notes": ["The gap with spin–orbit coupling is HSE06's, less the 0.02 eV that the coupling takes from the gap in r²SCAN on this structure."]}, "run_times": {"this_property": ["HSE06 single point with band energies (8 atoms, 45 k-points, bands at 7 k-points): 10 s on 16 vCPUs (Intel Xeon).", "r²SCAN single point, 2 runs (8 atoms): 6 s (36 k-points) and 20 s (144 k-points) on 4 vCPUs (Intel Xeon).", "r²SCAN single point with band energies, 2 runs (8 atoms, 36 k-points): 11 s (bands at 12 k-points) and 22 s (bands at 108 k-points) on 4 vCPUs (Intel Xeon).", "r²SCAN+SOC single point with band energies (8 atoms, 36 k-points, with a search for the band edges over many further k-points): 11 s on 16 vCPUs (Intel Xeon).", "Together these used 9.5 vCPU-minutes.", "Of these, the runs added for a study of the band edges with spin–orbit coupling (methods run: r²SCAN, r²SCAN+SOC) used 6.9 vCPU-minutes.", "A calculation may also rest on runs that weren't added for it."]}}